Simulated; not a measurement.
{"formula": "La6Zn5In", "space_group": "Cmmm", "property": "optical response and colour of a metal", "method": {"name": "r²SCAN", "program": "dft", "known_error": "In our tests on 21 metals, its reflectance near 633 nm missed the measured one by 4 percentage points in the median, but by 19 to 28 in copper, TiN and AuAl₂, and in an earlier test by 38 in VN."}, "notes": ["The spectrum is that of independent particles, without local fields or spin–orbit coupling. The free electrons' damping isn't calculated, but taken as 0.1 eV. The transitions between bands are smeared by 0.1 eV, and their lifetimes, which would smooth peaks and dips, are left out.", "A reflectance is a flat surface's at normal incidence, and the colour is that of its mirror reflection in daylight. They and ε are means over polarisations. The film is free-standing and has that mean ε, and the sunlight is AM1.5G. The sphere is far smaller than the wavelength, and a value for a range is a mean over photon energy. The dip is the lowest clear local minimum from 390 to 750 nm, and its place is only rough.", "r²SCAN misplaces the f levels of La, so the transitions from or to them are unreliable.", "The lowest plasmon is taken as the first energy at which ε₁ rises through zero with an ε₂ under 2, or under 5 if that zero is sharp. The strongest peak of energy loss can lie far higher. Over 8 eV ε₁ often grazes zero, so the plasmon can be many eV wide, and another zero could have counted. Its energy hasn't been tested against measurement."], "values": {"unscreened_plasma_energy_of_free_electrons_eV": 3.3, "least_unscreened_plasma_energy_over_polarisations_eV": 3.21, "polarisation_of_plasmon_and_onset": "none, as they are those of the mean ε", "lowest_plasmon_eV": 11.69, "interband_onset_eV": null, "reflectance_percent": {"450 nm": 61, "550 nm": 62, "633 nm": 59, "650 nm": 59}, "permittivity_at_633_nm": {"ε1": -4.1, "ε2": 21}, "dip_in_reflectance": {"wavelength_nm": 650, "reflectance_percent": 59}, "interband_ε2": {"0.5 eV": 40, "0.75 eV": 26, "1 eV": 33, "1.25 eV": 37, "1.5 eV": 29, "2 eV": 21, "3 eV": 8.5, "5 eV": 6.3}, "plasmonic_quality_−ε1/ε2_at_633_nm": 0.19, "colour_CIELAB": {"L*": 83, "a*": -4, "b*": 0, "C*": 4}, "sunlight_absorbed_by_an_opaque_piece_percent": 38, "daylight_through_a_10_nm_film_percent": 21, "width_of_hyperbolic_range_eV": 0.0, "absorption_of_a_small_sphere_in_water_um2_per_um3": {"400 to 700 nm": 19, "700 to 1350 nm": 4.7}, "mean_interband_ε2_from_800_to_2500_nm": 32}, "structure": {"cell": {"a": 5.36, "b": 16.1, "c": 7.582}, "sites": [["La", "4k", 0, 0, 0.2372], ["La", "8n", 0, 0.3292, 0.2424], ["Zn", "2b", 0.5, 0, 0], ["Zn", "4i", 0, 0.1653, 0], ["Zn", "4j", 0, 0.1642, 0.5], ["In", "2c", 0.5, 0, 0.5]], "relaxed_in": "r²SCAN", "starting_structure": "a calculated one from the Alexandria database"}, "ground_state": {"method": "r²SCAN", "program": "dft", "energy_above_hull_meV_per_atom": 20, "magnetic_order": "none"}, "notes_on_the_results": {"notes": ["The free electrons' plasma energy is 3.30 eV (3.2 along a, 3.3 along b and 3.4 along c). The mean ε₁ first rises through zero at 0.83 eV, but with an ε₂ of 30 that is too damped to count as a plasmon. The lowest zero that is sharp, or has little loss, is the plasmon at 11.69 eV.", "Up to 8 eV, the mean ε₂ of the transitions between bands has a local peak of 37 at 1.2 eV. It is already over 1 at 0.3 eV, the lowest energy that is looked at, so no onset is given. A clear window, in which it stays under 1 just above the plasmon, is looked for only where the plasmon lies under 5 eV.", "The absorption of a small sphere of it in water has no strong, clear peak between 0.5 and 5 eV, but rises to 80 μm² per μm³ by 5 eV. The sphere's plasmon needs ε₁ near −3.5 and a small ε₂.", "From 1.20 eV to 1.27 eV, ε₁ is negative for one polarisation and positive for another. But to count as hyperbolic it has to be larger in size than ε₂ in both, and no such range is 0.05 eV wide. Within that stretch it comes nearest at 1.24 eV, where ε is −1.6 + 37i along a, −0.63 + 38i along b and 1.6 + 38i along c."]}, "run_times": {"this_property": ["r²SCAN single point with independent-particle optics (12 atoms, 192 k-points, 96-point k-mesh for the optics, 234 bands, k·p interpolation between the k-points): 3.6 min on 4 vCPUs (AMD EPYC)."]}}